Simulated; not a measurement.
{"formula": "Y2Te3", "space_group": "P-1", "property": "refractive index and optical absorption", "method": {"name": "r²SCAN with spin–orbit coupling, by independent particles, with the shift that would give HSE06's gap without the coupling, and without excitons, local fields or phonons", "program": "dft", "known_error": "In our tests it missed 15 measured gaps of compounds of Tl, Pb or Bi by 0.4 eV on average, mostly too low, and eight refractive indices were 4% too high."}, "notes": ["Each transition is smeared by 0.1 eV, which limits how well an onset is placed.", "The onsets share the error of HSE06's gap. In our tests on 150 semiconductors to which it gave 1 to 4 eV, HSE06 missed the measured gap by 0.3 eV on average, and was up to about 1 eV too narrow in ionic ones.", "The remaining notes are on the crystal's structure and ground state.", "Without spin–orbit coupling, a narrow gap in r²SCAN+rVV10 of a compound of Sb, Te, Hg or Tl can be too wide as well as too narrow.", "With spin–orbit coupling a gap in r²SCAN+rVV10 is usually too narrow, so it needn't be nearer the real one than the gap without."], "caution": "Some of these results are doubtful; see the notes after them.", "structure": {"cell": {"a": 7.527, "b": 7.528, "c": 14.47, "alpha": 94.94, "beta": 94.99, "gamma": 120.01}, "sites": [["Y", "1a", 0, 0, 0], ["Y", "1h", 0.5, 0.5, 0.5], ["Y", "2i", 0.0817, 0.7481, 0.2449], ["Y", "2i", 0.1711, 0.8378, 0.5135], ["Y", "2i", 0.332, 0.6659, 0], ["Te", "2i", 0.0416, 0.3741, 0.126], ["Te", "2i", 0.1341, 0.1195, 0.3754], ["Te", "2i", 0.2027, 0.5269, 0.6246], ["Te", "2i", 0.2924, 0.2916, 0.8754], ["Te", "2i", 0.3757, 0.0421, 0.1245], ["Te", "2i", 0.4441, 0.7832, 0.3754]], "relaxed_in": "r²SCAN+rVV10", "starting_structure": "a guess, made by putting other elements into another crystal's structure, and relaxing or resizing it with learned potentials"}, "values": {"refractive_index_at_long_wavelengths": 2.84, "electronic_permittivity": 8.04, "refractive_index_at_589_nm": 3.61, "refractive_index_at_589_nm_by_polarisation": {"nearly perpendicular to the ab plane": 3.52, "at 16° from a": 3.65, "at 14° from b": 3.67}, "birefringence_at_long_wavelengths": 0.052, "birefringence_at_589_nm": 0.154, "abbe_number": null, "onset_of_direct_absorption_at_1_per_μm_eV": 1.92, "onset_above_band_gap_eV": 0.83, "onset_of_direct_absorption_at_10_per_μm_eV": 2.28, "direct_absorption_at_589_nm_per_μm": 5.8, "efficiency_of_an_ideal_solar_cell_0.5_μm_thick_by_direct_absorption_percent": 12.5}, "ground_state": {"method": "r²SCAN+rVV10", "program": "dft", "energy_above_hull_meV_per_atom": 11, "magnetic_order": "none"}, "notes_on_the_results": {"notes": ["Every transition is moved up by 0.36 eV, which without the coupling would make the least direct gap 2.09 eV, as in HSE06. The coupling narrows r²SCAN's least direct gap by 0.29 eV, to 1.44 eV, which the shift makes 1.80 eV. It narrows r²SCAN's band gap by 0.29 eV, and the same change turns the 1.38 eV in HSE06 into 1.09 eV.", "Some polarisation reaches 1 per μm at 1.85 eV, and at 1.97 eV all of them do, a spread of 0.13 eV. The first polarisation lies nearly perpendicular to the ab plane and the last at 16° from b, 77° apart.", "Up to 9 eV, the mean ε₂, smoothed by 0.1 eV, has peaks of 9.1 at 2.8 eV and 8.2 at 5.5 eV.", "Light of 589 nm lies above the direct gap, so the index there is the real part of a complex one, which we haven't tested and which can change fast with the wavelength. The mean index rises by 0.3664 from 656 to 486 nm, for an Abbe number of 7.1, which doesn't count, since the crystal absorbs at or near those wavelengths.", "Sunlight (AM1.5G) offers 44.4 mA/cm² above the band gap of 1.09 eV, of which a film 500 nm thick on a mirror, with no reflection at its front, absorbs 17.5 by direct transitions. With only the radiative loss of a perfect absorber with that gap, a film's efficiency would be 12.5%. With so indirect a gap a real film also absorbs with a phonon's help, as silicon does, and could be far more efficient.", "Without the coupling, by the same functional and shift, absorption would reach 1 per μm at 2.09 eV, which is 0.71 eV above its band gap of 1.38 eV; at 589 nm the absorption would be 0.67 per μm and the index 3.52; a film's efficiency would be 12.0%.", "The remaining notes are on the crystal's structure and ground state.", "The crystal lies 11 meV per atom above another structure of this formula, one from the Materials Project in space group Fddd.", "The ground state's band edges weren't searched for again with spin–orbit coupling, so its gap with that may be too wide."]}, "run_times": {"this_property": ["r²SCAN single point (20 atoms, 18 k-points): 12 s on 4 vCPUs (AMD EPYC).", "r²SCAN single point (20 atoms, 75 k-points): 32 s on 16 vCPUs (Intel Xeon).", "r²SCAN single point with band energies, 3 runs (20 atoms, 18 k-points): from 24 s (bands at 17 k-points) to 42 s (bands at 93 k-points) on 16 vCPUs (Intel Xeon), summing to 94 s.", "HSE06 single point with band energies (20 atoms, 18 k-points, bands at 7 k-points): 31 s on 32 vCPUs (Intel Xeon).", "r²SCAN+SOC single point with band energies (20 atoms, 18 k-points, with a search for the band edges over many further k-points): 43 s on 16 vCPUs (Intel Xeon).", "r²SCAN+SOC single point with independent-particle optics (20 atoms, 18 k-points, 144-point k-mesh for the optics, 598 bands): 20 min on 16 vCPUs (Intel Xeon).", "r²SCAN single point with independent-particle optics, 2 runs (20 atoms, 299 bands): 2.7 min (18 k-points, 144-point k-mesh for the optics) and 3.9 min (32 k-points, 16-point k-mesh for the optics, k·p interpolation between the k-points) on 16 vCPUs (Intel Xeon).", "Together these used 8.2 vCPU-hours."]}}